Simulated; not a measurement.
{"material": "amorphous SiO₂/largely crystalline HfO₂ with an oxide layer of 75% Tl and 25% Lu", "family": "dipole layers between amorphous silica and largely crystalline hafnia", "design": {"dopant": "Tl", "codopant": "Lu", "share": 25}, "added_cations_1e14_per_cm2": {"Lu": 1.81, "Tl": 5.44}, "method": "Learned potentials made this structure. NEP89 quenched the two films, and PET-MAD relaxed them, and then, with every mass set to 25 u, melted the middle of the stack at 5000 K, held it at 3200 K for 4.5 ps, cooled it to 1400 K in 9 ps and then to 100 K, and relaxed it. r²SCAN at 500 eV (PAW, Γ point, dipole correction) then relaxed it for up to 12 steps, towards 0.12 eV/Å. Atoms tagged 0 stayed where the potentials put them, and those tagged 2 moved as one body. The undoped stacks' and crystalline oxides' values were calculated beforehand in the DFT code, with the same PAW files. A threshold shift is the vacuum step of a blank, which is the same stack with a layer of HfO₂, less this stack's.", "check_against_measurements": "This method missed its check: for six elements, differences between mean shifts were 0.32 V off, where 0.25 was allowed and predicting no change gives 0.44. That supports a large change's direction, and not its size. The other quantities are unchecked. No measured shift was compared for Lu. No measured shift was compared for Tl.", "limits": "There is no silicon channel, gate metal or fixed charge, and the layer was put at the interface by hand. The potentials have no explicit long-range electrostatics. PET-MAD's energies favour large dipoles more than r²SCAN's do, so it probably exaggerates differences between layers. The slab's free faces can set its gap. The melt's height is fixed by an assumed volume for each oxide, which the added thickness mostly repeats.", "note": "This is one small glass. Its step scatters from glass to glass by 0.6 to 1.2 V, depending on the layer, so only the mean of many is a prediction. A state's shares are as the DFT code divides it among the atoms, and another division would give other shares.", "zero_of_the_shifts": "The blank only adds HfO₂ to HfO₂, which should shift nothing, yet its vacuum step lies 0.26 ± 0.05 V from that of the stack with no layer, for an unknown cause. So the zero of these shifts is unsure by about that much, and those from the blank were mostly more negative than the measured ones.", "threshold_shift_of_all_cells_V": {"mean": -0.872, "standard_error": 0.071, "cells": 125, "mean_from_the_stack_with_no_layer": -0.607}, "r2SCAN": {"vacuum_step_hafnia_less_silica_eV": -1.102, "slab_gap_eV": 3.418, "highest_filled_state_shares": {"Si": 0.02, "O": 0.64, "Hf": 0.02, "Tl": 0.32, "Lu": 0.0}, "lowest_empty_state_shares": {"Si": 0.03, "O": 0.33, "Hf": 0.05, "Tl": 0.58, "Lu": 0.01}, "threshold_shift_V": -0.139, "largest_force_left_eV_per_angstrom": 0.641, "dopants": {"Lu": {"effective_coordination_number": 4.45, "oxygen_bond_angstrom": 2.148, "share_of_its_oxygens_on_Si": 0.56, "share_of_its_oxygens_on_Hf": 0.44}, "Tl": {"effective_coordination_number": 3.87, "oxygen_bond_angstrom": 2.697, "share_of_its_oxygens_on_Si": 0.76, "share_of_its_oxygens_on_Hf": 0.4}}, "Si_O_Si_bridges": 42, "oxygens_on_one_Si": 12, "O_O_bonds": 0}, "structure_from_the_learned_potentials": {"cell_angstrom": [10.5, 10.5, 29.0], "elements": "Si Si O O O O Si Si O Si Si Si O O Si O O O O O Si Si Si O Si Si O O Si Si O Si O O O O O Si Si O O O O O O O O O O O Si O Si O O O Si O O O Si O O O O O O O O Si Si O O O O O Hf Hf Hf O O O Hf O O O O O Hf O Hf O Hf O O O O Hf O O Hf O Hf Hf Hf O O Hf Hf O Hf O O O O O Hf O O O O O Hf Hf Hf O Hf O Hf O O O O O O Hf O O O O O Hf O Hf Tl Tl Tl Tl O Tl O O Lu O O Tl Lu O", "tags": "11101110100010000010101010011111000100001110011001001010010111100110010111211111121212222121212112221222111211222212111221212112221111222222112111111111111111", "positions_angstrom": [[0.432, 0.89, 13.205], [8.456, 0.788, 9.199], [2.089, 5.771, 9.593], [2.651, 1.291, 7.193], [3.915, 6.263, 12.305], [9.985, 3.789, 12.854], [1.458, 10.423, 15.59], [8.625, 1.405, 6.084], [7.908, 8.204, 13.969], [2.862, 2.906, 7.124], [1.826, 6.92, 8.477], [10.411, 3.842, 6.034], [5.809, 7.964, 12.498], [6.499, 3.457, 7.357], [7.624, 4.631, 7.401], [4.256, 3.054, 6.202], [7.015, 5.874, 6.577], [8.949, 10.359, 5.661], [6.078, 6.327, 14.698], [7.37, 8.236, 5.536], [0.952, 3.55, 12.204], [3.783, 0.12, 7.231], [2.511, 4.234, 9.912], [3.461, 9.398, 6.2], [0.173, 9.774, 10.797], [7.291, 8.768, 8.742], [8.755, 1.414, 7.727], [9.742, 1.506, 14.121], [9.477, 3.127, 14.32], [7.4, 6.099, 10.123], [1.15, 3.585, 10.584], [4.891, 7.2, 11.406], [2.096, 7.242, 5.331], [6.136, 8.044, 7.852], [7.091, 1.838, 5.598], [4.282, 4.064, 13.817], [9.135, 4.276, 6.947], [0.604, 6.722, 5.818], [6.324, 7.329, 6.388], [3.176, 3.6, 8.582], [0.043, 9.874, 16.186], [1.458, 2.082, 12.734], [8.138, 1.768, 10.394], [7.843, 4.937, 8.965], [9.776, 2.42, 5.452], [7.676, 7.731, 9.926], [1.636, 8.342, 9.168], [1.421, 3.504, 6.617], [3.222, 7.095, 7.653], [10.369, 8.331, 11.442], [3.409, 7.758, 6.175], [8.639, 8.682, 7.783], [6.339, 7.786, 14.079], [4.869, 7.239, 5.666], [3.925, 8.296, 10.657], [10.0, 7.893, 5.553], [8.78, 8.806, 6.134], [1.828, 10.128, 10.718], [7.026, 10.352, 8.99], [8.186, 5.773, 11.493], [3.526, 4.716, 12.57], [10.442, 3.559, 15.537], [3.65, 4.022, 11.082], [5.224, 0.85, 7.006], [3.758, 9.966, 8.692], [1.903, 4.707, 12.852], [5.755, 6.2, 10.426], [0.204, 5.249, 5.197], [0.657, 6.54, 7.435], [2.86, 9.219, 9.823], [5.748, 2.313, 6.485], [9.742, 10.275, 9.557], [1.239, 10.19, 13.93], [0.782, 4.521, 18.066], [7.962, 2.58, 23.797], [3.879, 9.964, 19.736], [7.57, 7.731, 19.134], [5.217, 4.274, 19.459], [2.304, 6.01, 17.936], [8.05, 7.788, 17.187], [10.269, 7.023, 14.611], [2.712, 6.084, 23.791], [0.349, 8.012, 19.589], [10.404, 2.583, 23.74], [9.105, 9.02, 19.476], [7.964, 6.078, 23.792], [2.705, 9.584, 23.795], [10.358, 7.835, 21.783], [9.108, 7.832, 23.37], [9.21, 2.894, 19.298], [6.522, 9.58, 22.27], [1.102, 6.113, 20.147], [9.109, 0.829, 23.372], [3.582, 6.789, 16.465], [7.635, 4.326, 21.981], [5.482, 7.913, 18.211], [0.478, 7.286, 17.599], [3.856, 0.831, 23.37], [5.108, 0.83, 21.785], [7.637, 0.827, 21.984], [9.763, 8.024, 16.222], [5.108, 7.829, 21.783], [3.856, 7.833, 23.367], [3.858, 4.332, 23.372], [2.341, 1.055, 19.627], [5.749, 4.336, 17.581], [1.459, 1.375, 17.945], [1.272, 6.085, 22.264], [8.497, 1.234, 19.888], [6.293, 6.108, 20.089], [6.522, 6.079, 22.269], [7.636, 7.831, 21.982], [5.108, 4.33, 21.787], [10.359, 0.831, 21.784], [1.211, 9.75, 20.168], [10.405, 6.084, 23.737], [4.342, 7.979, 19.812], [7.483, 0.657, 18.399], [3.732, 5.532, 19.282], [2.386, 7.835, 21.976], [2.387, 0.834, 21.979], [2.898, 4.272, 16.668], [6.521, 2.577, 22.27], [10.162, 4.615, 19.711], [1.269, 9.584, 22.265], [1.312, 2.616, 20.266], [5.495, 0.649, 19.223], [10.4, 9.584, 23.74], [1.273, 2.583, 22.267], [2.711, 2.584, 23.796], [2.609, 7.841, 18.855], [9.034, 6.269, 19.485], [6.68, 2.332, 20.164], [5.058, 0.074, 17.341], [5.147, 9.58, 23.738], [9.109, 4.328, 23.368], [5.153, 2.58, 23.744], [5.154, 6.084, 23.743], [7.957, 9.58, 23.803], [2.387, 4.333, 21.981], [4.13, 2.228, 19.351], [1.406, 2.997, 16.782], [10.359, 4.329, 21.782], [4.435, 8.783, 16.641], [3.963, 1.435, 13.913], [8.146, 4.843, 16.719], [2.147, 7.632, 13.89], [7.412, 0.423, 12.204], [1.929, 1.482, 15.474], [6.958, 3.652, 12.153], [7.945, 3.456, 14.541], [2.665, 9.46, 16.009], [9.258, 7.161, 12.735], [6.421, 9.386, 20.157], [5.5, 8.866, 14.991], [7.292, 0.548, 15.953], [4.752, 5.077, 15.799], [10.146, 0.327, 11.943]]}, "structure_after_r2SCAN": {"cell_angstrom": [10.5, 10.5, 29.0], "elements": "Si Si O O O O Si Si O Si Si Si O O Si O O O O O Si Si Si O Si Si O O Si Si O Si O O O O O Si Si O O O O O O O O O O O Si O Si O O O Si O O O Si O O O O O O O O Si Si O O O O O Hf Hf Hf O O O Hf O O O O O Hf O Hf O Hf O O O O Hf O O Hf O Hf Hf Hf O O Hf Hf O Hf O O O O O Hf O O O O O Hf Hf Hf O Hf O Hf O O O O O O Hf O O O O O Hf O Hf Tl Tl Tl Tl O Tl O O Lu O O Tl Lu O", "tags": "11101110100010000010101010011111000100001110011001001010010111100110010111211111121212222121212112221222111211222212111221212112221111222222112111111111111111", "positions_angstrom": [[0.362, 0.994, 13.13], [8.449, 0.807, 9.199], [2.132, 5.813, 9.604], [2.651, 1.291, 7.193], [3.921, 6.286, 12.28], [9.955, 3.958, 12.782], [1.518, 10.752, 15.536], [8.625, 1.405, 6.084], [7.911, 8.399, 13.797], [2.862, 2.906, 7.124], [1.826, 6.92, 8.477], [10.411, 3.842, 6.034], [5.77, 8.057, 12.423], [6.499, 3.457, 7.357], [7.624, 4.631, 7.401], [4.256, 3.054, 6.202], [7.015, 5.874, 6.577], [8.949, 10.359, 5.661], [6.235, 6.427, 14.551], [7.37, 8.236, 5.536], [0.904, 3.654, 12.121], [3.783, 0.12, 7.231], [2.51, 4.263, 9.891], [3.461, 9.398, 6.2], [0.15, 9.786, 10.78], [7.291, 8.768, 8.742], [8.755, 1.414, 7.727], [9.703, 1.681, 14.03], [9.491, 3.3, 14.261], [7.373, 6.105, 10.111], [1.101, 3.686, 10.504], [4.867, 7.233, 11.369], [2.096, 7.242, 5.331], [6.136, 8.044, 7.852], [7.091, 1.838, 5.598], [4.292, 4.114, 13.768], [9.135, 4.276, 6.947], [0.604, 6.722, 5.818], [6.324, 7.329, 6.388], [3.176, 3.6, 8.582], [0.1, 10.224, 16.141], [1.36, 2.154, 12.56], [8.123, 1.808, 10.369], [7.843, 4.937, 8.965], [9.776, 2.42, 5.452], [7.682, 7.73, 9.919], [1.616, 8.366, 9.114], [1.421, 3.504, 6.617], [3.222, 7.095, 7.653], [10.392, 8.309, 11.349], [3.409, 7.758, 6.175], [8.639, 8.682, 7.783], [6.365, 7.924, 13.989], [4.869, 7.239, 5.666], [3.875, 8.307, 10.634], [10.0, 7.893, 5.553], [8.78, 8.806, 6.134], [1.798, 10.157, 10.69], [7.026, 10.352, 8.99], [8.127, 5.771, 11.486], [3.511, 4.75, 12.533], [10.502, 3.739, 15.434], [3.631, 4.025, 11.065], [5.224, 0.85, 7.006], [3.758, 9.966, 8.692], [1.894, 4.753, 12.805], [5.726, 6.235, 10.381], [0.204, 5.249, 5.197], [0.657, 6.54, 7.435], [2.822, 9.235, 9.801], [5.748, 2.313, 6.485], [9.733, 10.3, 9.54], [1.251, 10.387, 13.897], [0.847, 4.84, 17.836], [8.305, 2.983, 23.495], [4.254, 10.186, 19.55], [7.808, 8.172, 18.938], [5.372, 4.307, 19.224], [2.468, 6.246, 17.762], [8.249, 8.063, 17.016], [10.363, 7.275, 14.486], [3.055, 6.487, 23.489], [0.602, 8.386, 19.3], [10.746, 2.985, 23.438], [9.44, 9.532, 19.128], [8.307, 6.481, 23.49], [3.048, 9.986, 23.493], [10.7, 8.238, 21.481], [9.451, 8.234, 23.068], [9.476, 3.118, 19.26], [6.864, 9.982, 21.968], [1.372, 6.46, 19.814], [9.452, 1.232, 23.07], [3.735, 6.965, 16.258], [7.978, 4.729, 21.678], [5.771, 8.348, 18.072], [0.707, 7.595, 17.36], [4.198, 1.234, 23.068], [5.451, 1.232, 21.483], [7.98, 1.23, 21.682], [9.93, 8.342, 16.061], [5.451, 8.232, 21.481], [4.199, 8.235, 23.065], [4.201, 4.734, 23.07], [2.599, 1.297, 19.38], [5.926, 4.532, 17.392], [1.64, 1.526, 17.707], [1.615, 6.487, 21.962], [8.68, 1.337, 19.511], [6.499, 6.655, 19.848], [6.865, 6.481, 21.967], [7.979, 8.234, 21.68], [5.451, 4.733, 21.485], [10.702, 1.234, 21.482], [1.542, 10.067, 19.881], [10.748, 6.486, 23.435], [4.602, 7.908, 19.577], [7.638, 1.191, 17.934], [4.016, 5.887, 19.104], [2.729, 8.238, 21.674], [2.73, 1.237, 21.677], [3.035, 4.46, 16.622], [6.864, 2.98, 21.968], [10.266, 4.969, 19.478], [1.612, 9.987, 21.963], [1.713, 2.954, 19.954], [5.692, 0.944, 18.924], [10.743, 9.987, 23.438], [1.615, 2.986, 21.965], [3.054, 2.986, 23.494], [2.951, 8.17, 18.45], [9.28, 6.74, 19.34], [6.824, 2.756, 19.849], [5.127, 0.393, 17.075], [5.49, 9.982, 23.436], [9.452, 4.731, 23.066], [5.496, 2.982, 23.442], [5.497, 6.486, 23.441], [8.3, 9.983, 23.501], [2.73, 4.736, 21.678], [4.348, 2.571, 19.039], [1.496, 3.237, 16.675], [10.701, 4.732, 21.48], [4.43, 9.026, 16.603], [3.907, 1.473, 13.672], [8.286, 5.112, 16.604], [2.243, 7.902, 13.765], [7.236, 0.331, 12.089], [1.99, 1.795, 15.272], [6.971, 3.623, 12.117], [7.972, 3.66, 14.538], [2.72, 9.761, 15.904], [9.244, 7.207, 12.676], [7.044, 10.081, 19.88], [5.502, 8.951, 14.931], [7.158, 0.897, 15.586], [4.863, 5.222, 15.638], [10.07, 0.276, 11.952]]}, "run_times": ["melt and quench of 2 cells with the learned potential PET-MAD, 64 runs (158 atoms): 1,978 to 5,809 s each on 4 vCPUs (AMD EPYC, Intel Xeon).", "r²SCAN relaxation, 126 runs (158 atoms): 113 to 1,008 s each on 16 vCPUs (AMD EPYC, Intel Xeon).", "HSE06 single point, 3 runs (158 atoms): 393 to 486 s each on 16 vCPUs (AMD EPYC)."]}